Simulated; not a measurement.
{"formula": "Y2ScZnC", "space_group": "P4/mmm", "property": "relaxed structure and formation energy", "method": {"name": "r²SCAN", "program": "dft", "known_error": "On alloys and other crystals with few anions or none in our tests, it missed measured formation enthalpies by 0.05 eV per atom and volumes by 1.5% on average. Its competing phases and elements may have used any of our builds. Put on one zero, their energies agreed within 0.13 meV per atom in nine of ten, but about one magnetic run in fifty ended in another state."}, "notes": ["A learned potential took the relaxation's first steps, and DFT finished it. No distortion of lower symmetry was looked for, except any that an order of spins or orbitals brings, so the crystal may be unstable against one.", "In our tests the cohesive energies of 22 transition metals missed by 0.4 eV per atom on average, and a compound carries its elements' errors in proportion.", "The states at the Fermi level are averaged over about 0.1 eV."], "values": {"formation_energy_eV_per_atom": -0.415, "cohesive_energy_eV_per_atom": 4.69, "band_gap_eV": 0.0, "states_at_fermi_level_per_eV_per_atom": 0.61, "unenhanced_sommerfeld_coefficient_mJ_per_K2_per_mol_of_atoms": 1.44, "density_g_per_cm3": 4.63, "volume_Å3_per_atom": 21.53, "magnetic_order": "antiferromagnetic", "kind_of_order_is_decided_in_this_method": true, "net_moment_μB_per_formula_unit": 0.0, "dimensions_of_bonding": 3, "is_polar": false, "nearest_neighbours_Å": {"Sc–C": 2.21, "Y–C": 2.47, "Y–Zn": 3.31}, "neighbours": {"Y": "2 C at 2.47 Å (180° apart), 4 Sc at 3.31 Å, 4 Zn at 3.31 Å and 4 Y at 3.49 Å", "Sc": "2 C at 2.21 Å (180° apart), 8 Y at 3.31 Å and 4 Zn at 3.49 Å", "Zn": "8 Y at 3.31 Å and 4 Sc at 3.49 Å [cuboctahedron]", "C": "2 Sc at 2.21 Å (180° apart) and 4 Y at 2.47 Å [CSc₂Y₄ octahedron]"}, "energy_above_hull_meV_per_atom": null}, "structure": {"cell": {"a": 4.935, "c": 4.42}, "sites": [["Y", "2e", 0, 0.5, 0.5], ["Sc", "1a", 0, 0, 0], ["Zn", "1c", 0.5, 0.5, 0], ["C", "1b", 0, 0, 0.5]], "relaxed_in": "r²SCAN", "before_relaxation": {"source": "a calculated one from the Alexandria database", "space_group": "P4/mmm", "cell": {"a": 4.954, "c": 4.421}, "sites": [["Y", "2e", 0, 0.5, 0.5], ["Sc", "1a", 0, 0, 0], ["Zn", "1c", 0.5, 0.5, 0], ["C", "1b", 0, 0, 0.5]]}}, "notes_on_the_results": {"notes": ["The energy above the hull has no value, since the competing phases weren't searched for spins that no one atom holds, which could lower them too. Nor were the elements, so the formation energy may be too low. The crystal's state without spin lies at least 39 meV per atom above the hull, by our list of measured and predicted phases in the same method, and perhaps much more.", "The formation energy is relative to hcp Y (ferromagnetic in r²SCAN, unlike the real metal; the moments lower that metal by about 40 meV per Y atom), hcp Sc (ferromagnetic in r²SCAN, unlike the real metal; the moments lower that metal by about 40 meV per Sc atom), hcp Zn and graphite.", "The spin density's absolute value adds up to 0.48 μB per formula unit, and the moments within atomic spheres, without their signs, to 0.13. Before it's relaxed, this state lies 1.2 meV per atom below the one without spin, and 1.4 on a finer k-mesh. DFT often gives a metal weak moments that the real one lacks, so this one's may not be real."]}, "run_times": {"relaxation_and_ground_state": ["The learned potential PET-MAD, first guess at the structure, which DFT may not use (5 atoms): 12 s on 4 vCPUs (AMD EPYC).", "r²SCAN single point, 10 runs: from 6 s (5 atoms, 288 k-points, light settings) to 22 s (10 atoms, 144 k-points, spin-polarised, light settings) on 4 vCPUs (AMD EPYC), summing to 2.2 min.", "r²SCAN relaxation, 2 runs (5 atoms, 360 k-points, spin-polarised, 4 steps): 13 to 24 s each on 4 vCPUs (AMD EPYC).", "r²SCAN single point, 21 runs: from 9 s (5 atoms, 128 k-points, spin-polarised, light settings) to 4.2 min (5 atoms, 1,960 k-points) on 4 vCPUs (Intel Xeon), summing to 18 min.", "r²SCAN relaxation (10 atoms, 432 k-points, spin-polarised, 4 steps): 58 s on 4 vCPUs (Intel Xeon).", "r²SCAN single point with band energies (10 atoms, 432 k-points, bands at 123 k-points, spin-polarised): 66 s on 4 vCPUs (Intel Xeon).", "Together these used 93 vCPU-minutes."]}}